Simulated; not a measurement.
{"formula": "Sc3Te2Se", "space_group": "C2/m", "property": "relaxed structure and formation energy", "method": {"name": "r²SCAN", "program": "dft", "known_error": "On compounds other than oxides and halides in our tests, it missed measured formation enthalpies by 0.06 eV per atom and volumes by 1.6% on average. Its competing phases and elements may have used any of our builds. Put on one zero, their energies agreed within 0.13 meV per atom in nine of ten, but about one magnetic run in fifty ended in another state."}, "notes": ["A learned potential took the relaxation's first steps, and DFT finished it. No distortion of lower symmetry was looked for, except any that an order of spins or orbitals brings, so the crystal may be unstable against one.", "The values with spin–orbit coupling rest on a further run, with no atom moved. All the others leave it out.", "The hull is built from a list of measured and predicted phases of these elements, in the same method. Most of those were relaxed by a learned potential and then loosely by DFT, which in a few left the potential's cell as it was.", "In our tests the cohesive energies of 22 transition metals missed by 0.4 eV per atom on average, and a compound carries its elements' errors in proportion.", "The states at the Fermi level are averaged over about 0.1 eV.", "A label such as Sc1 counts that element's sites, in the structure's order.", "Our list of phases has no other structure of this formula, so none was compared."], "structure": {"cell": {"a": 7.031, "b": 12.196, "c": 7.049, "beta": 109.4}, "sites": [["Sc", "4i", 0.209, 0, 0.7118], ["Sc", "8j", 0.2454, 0.1794, 0.2784], ["Te", "2a", 0, 0, 0], ["Te", "2d", 0, 0.5, 0.5], ["Te", "4g", 0, 0.3417, 0], ["Se", "4h", 0, 0.1691, 0.5]], "relaxed_in": "r²SCAN", "before_relaxation": {"source": "a calculated one from the Alexandria database", "space_group": "C2/m", "cell": {"a": 7.032, "b": 12.215, "c": 7.064, "beta": 109.4}, "sites": [["Sc", "4i", 0.209, 0, 0.711], ["Sc", "8j", 0.2447, 0.1789, 0.2771], ["Te", "2a", 0, 0, 0], ["Te", "2d", 0, 0.5, 0.5], ["Te", "4g", 0, 0.3428, 0], ["Se", "4h", 0, 0.1696, 0.5]]}}, "values": {"formation_energy_eV_per_atom": -1.458, "energy_above_hull_meV_per_atom": 63, "cohesive_energy_eV_per_atom": 4.65, "band_gap_eV": 0.0, "states_at_fermi_level_per_eV_per_atom": 0.4, "unenhanced_sommerfeld_coefficient_mJ_per_K2_per_mol_of_atoms": 0.95, "density_g_per_cm3": 5.46, "volume_Å3_per_atom": 23.75, "magnetic_order": "none", "formation_energy_with_spin_orbit_eV_per_atom": -1.451, "band_gap_with_spin_orbit_eV": 0.0, "states_at_fermi_level_with_spin_orbit_per_eV_per_atom": 0.4, "dimensions_of_bonding": 3, "is_polar": false, "nearest_neighbours_Å": {"Sc–Se": 2.68, "Sc–Te": 2.88}, "neighbours": {"Sc1": "2 Se at 2.68 Å, 4 Te (1 at 2.88, 1 at 2.91 and 2 at 3.05 Å) and 1 Sc at 3.42 Å [ScSe₂Te₄ octahedron, angles 79 to 101°]", "Sc2": "2 Se at 2.68 and 2.69 Å, 4 Te at 2.92 to 3.07 Å and 1 Sc at 3.55 Å [ScSe₂Te₄ octahedron, angles 82 to 97°]", "Te1": "6 Sc (2 at 2.88 and 4 at 3.06 Å)", "Te2": "6 Sc (2 at 2.91 and 4 at 2.93 Å)", "Te3": "6 Sc (2 at 2.92, 2 at 3.05 and 2 at 3.07 Å)", "Se": "6 Sc (4 at 2.68 and 2 at 2.69 Å)"}, "lowest_mixture_of_other_formulas": [{"formula": "Sc2TeSe", "space_group": "P6_3/mmc", "share_of_atoms": 0.667, "formation_energy_eV_per_atom": -1.611, "structure_is_by_analogy": true}, {"formula": "ScTe", "space_group": "P6_3/mmc", "share_of_atoms": 0.333, "formation_energy_eV_per_atom": -1.342, "structure_is_from": "the Materials Project"}], "energy_above_that_mixture_meV_per_atom": 63}, "notes_on_the_results": {"notes": ["Through its 4 Te and 2 Se, each Sc shares edges with 12 Sc, and corners with 6 Sc (Sc–Se/Te–Sc 170 to 180°).", "The formation energy is relative to hcp Sc (ferromagnetic in r²SCAN, unlike the real metal; the moments lower that metal by about 40 meV per Sc atom), trigonal Te and trigonal Se.", "No lower state came from starting with parallel spins."]}, "run_times": {"relaxation_and_ground_state": ["The learned potential PET-MAD, first guess at the structure, which DFT may not use (12 atoms): 10 s on 4 vCPUs (Intel Xeon).", "r²SCAN single point, 5 runs (12 atoms): from 13 s (5×5×5 k-mesh, light settings) to 48 s (5×5×5 k-mesh, spin-polarised, light settings) on 4 vCPUs, summing to 2.1 min.", "r²SCAN relaxation (12 atoms, 135 k-points, 5 steps): 29 s on 4 vCPUs (AMD EPYC).", "r²SCAN single point with band energies (12 atoms, 180 k-points, bands at 222 k-points): 51 s on 4 vCPUs (Intel Xeon 6975P-C).", "r²SCAN single point with density of states (12 atoms, 4×4×4 k-mesh, 8×8×8 k-mesh for the density of states): 24 s on 4 vCPUs (Intel Xeon 6975P-C).", "r²SCAN+SOC single point with density of states (12 atoms, 4×4×4 k-mesh, 8×8×8 k-mesh for the density of states): 56 s on 16 vCPUs (Intel Xeon).", "Together these used 31 vCPU-minutes."]}}